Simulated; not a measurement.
{"formula": "CsTlSnBr6", "space_group": "P312", "property": "orbital make-up of the electronic states", "method": {"name": "r²SCAN+rVV10, with Löwdin's projections of the states", "program": "our DFT code", "known_error": "In our tests on 61 crystals, our DFT code and VASP agreed within 0.05 eV on a centre and 1 point on a share nine times in ten, but another choice of orbitals often changes a share by 10 to 60% of itself, and typically moves a centre by 0.1 eV, or by 0.3 for an early metal's d and 0.7 for a metal's p."}, "notes": ["Our DFT code projects the states on free atoms' orbitals, made orthogonal by Löwdin's method, and our own script averages over energy, so counts and shares are approximate.", "A shell's centre is the mean energy of the middle 80% of its filled states, over all its element's atoms, and its marks are the means around their 10% and 90% points. Its count includes its share of the bonds, so a formally empty shell has one too.", "Energies are from the valence-band top, and states are counted down to −17 eV. A shell may have gaps between its marks, so its centre is a mean and needn't be a level. Weight in a distant band can pull a mark far out, and the centre too.", "The shares of the highest filled and the lowest empty state are means over any states that are degenerate with them. Those within 0.3 eV can differ, since a flatter band nearby can outweigh that state.", "The rest of the states lies in shells that aren't named, such as most elements' outer s, or in no orbital, as between the atoms. Most metals' empty p shells aren't projected on, so their neighbours' counts and shares take in part of that weight.", "The empty d shell of Cs isn't projected on, so the other atoms' shares take in part of that weight.", "These states are calculated without spin–orbit coupling, which would split Br 4p, Cs 5p, Sn 5p and Tl 6p.", "The remaining notes are on the crystal's structure and ground state.", "Without spin–orbit coupling, the gap in r²SCAN+rVV10 of a halide of Tl or Pb is typically about 10% too narrow."], "structure": {"cell": {"a": 7.997, "c": 6.821}, "sites": [["Cs", "1a", 0, 0, 0], ["Tl", "1d", "1/3", "2/3", 0.5], ["Sn", "1f", "2/3", "1/3", 0.5], ["Br", "6l", 0.4051, 0.0617, 0.7241]], "relaxed_in": "r²SCAN+rVV10", "starting_structure": "a calculated one from the Alexandria database"}, "values": {"filled_shells": {"Cs 5p": {"electrons_per_atom": 6.0, "centre_eV": -7.02, "lower_mark_eV": -7.1, "upper_mark_eV": -6.8}, "Tl 6s": {"electrons_per_atom": 2.0, "centre_eV": -3.1, "lower_mark_eV": -4.1, "upper_mark_eV": -0.1}, "Tl 6p": {"electrons_per_atom": 0.8, "centre_eV": null, "lower_mark_eV": null, "upper_mark_eV": -0.9}, "Sn 5s": {"electrons_per_atom": 1.2, "centre_eV": -7.61, "lower_mark_eV": -14.5, "upper_mark_eV": -6.5}, "Sn 5p": {"electrons_per_atom": 1.9, "centre_eV": null, "lower_mark_eV": null, "upper_mark_eV": -3.3}, "Br 4p": {"electrons_per_atom": 5.4, "centre_eV": -1.46, "lower_mark_eV": -3.6, "upper_mark_eV": -0.5}}, "shares_within_0.3_eV_of_the_valence_band_top_percent": {"Br 4p": 73, "Tl 6s": 26, "the rest": 1}, "shares_within_0.3_eV_of_the_conduction_band_bottom_percent": {"Br 4p": 55, "Sn 5s": 38, "the rest": 7}, "shares_of_the_highest_filled_state_percent": {"Br 4p": 73, "Tl 6s": 26, "the rest": 1}, "shares_of_the_lowest_empty_state_percent": {"Br 4p": 51, "Sn 5s": 35, "Tl 6s": 1, "the rest": 12}}, "ground_state": {"method": "r²SCAN+rVV10", "program": "our DFT code", "energy_above_hull_meV_per_atom": 123, "magnetic_order": "none"}, "notes_on_the_results": {"notes": ["Part of Tl 6p lies far down, among the s bands, which pull its lower mark down to −14.1 eV, and can pull its centre too, which comes out at −3.64 eV, so neither is given as a value.", "Part of Sn 5p lies far down, among the s bands, which pull its lower mark down to −14.0 eV, and can pull its centre too, which comes out at −6.00 eV, so neither is given as a value.", "The highest energy at which Cs 5p holds most of the states is −6.93 eV, and the next band begins 0.15 eV above that."]}, "run_times": {"this_property": ["Our DFT code, r²SCAN+rVV10 single point with density of states (9 atoms, 4×4×4 k-mesh, 8×8×8 k-mesh for the density of states): 12 s on 16 vCPUs (AMD EPYC)."]}}